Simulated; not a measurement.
{"property": "core-level binding energies and their shifts (XPS)", "surface": "bare Mo(110)", "species": "MeCHO (acetaldehyde), adsorbed whole. Its O is bonded to 2 Mo of the surface; 1 of its C is bonded to 2 Mo of the surface; 1 of its H is bonded to 1 Mo of the surface.", "structure_from": "r²SCAN+rVV10 in our DFT code relaxed it, after a search with a learned potential. It's the lowest structure found in which the adsorbate stays whole, and its reactions, which may lead lower, weren't searched for. In that functional it lies at -2.41 eV from the clean slab and the free adsorbate.", "series": ["Core levels after adsorption of aldehydes and ketones on bare Mo(110), changing the groups on the carbonyl", "Core levels after adsorption of MeCHO on the close-packed faces of bare metals, changing the metal", "Core levels after adsorption of MeCHO on the metals, nitrides and oxides that meet in selective deposition, changing the surface"], "slab": "The slab was cut from the bulk crystal, with 4 atomic layers. The lowest 2 are held at the bulk's places. Here its cell has 64 Mo, 2 C, O and 4 H in all, on 1.12 nm², which makes 0.89 of the added species per nm².", "definition": "A binding energy is the energy that takes one electron out of that atom's core shell, with the other electrons relaxed and the nuclei held, as in the main line of an X-ray photoelectron spectrum (XPS). It counts from the Fermi level. For a shift from a gas, the clean face's work function is added. A shift is this line less the other, so that a positive one is a higher binding energy. Its initial-state part is the change in the depth of the shell's Kohn–Sham level without a hole, and its final-state part is the rest, which is negative where the hole is better screened. Satellites, multiplets and vibrations are left out.", "method": "Plane-wave PAW DFT in VASP 6.6.1, in r²SCAN, RPBE and PBEsol, all on that one structure, with a cutoff of 450 eV, real-space projectors, Gaussian smearing of 0.15 eV, a Γ-centred 3×3 mesh, and the Coulomb kernel cut off across the vacuum. The PAW files are Mo_sv, C, O and H. Each energy is the difference of two self-consistent total energies, with and without the hole (ΔSCF). The hole is spherical and has no spin, and the rest of the core is frozen. The runs have no spin. The electron goes to the Fermi level. Our own classical correction, for a charge and its mirror image with the calculated dipole, takes out the repulsion of the hole's periodic images. Charges are Bader's, from critic2, and count the hole's own. They're only a rough guide to a shift, since a hole makes its atom's basin swell, and the border between two atoms of one element moves easily. So a species' gain of Bader electrons overstates what the hole draws from the slab, most of all where its atom is bonded to the surface. A bond here is a distance within about 0.4 Å of the sum of two covalent radii.", "scale": "The calculation gives only differences, so each functional is made to match one measured line of each element, which no shift depends on: O 1s at 539.9 eV in H2O gas (as given by Ozaki et al., 2016); C 1s at 290.84 eV in CH4 gas (as given by Wang and Chong, 2025); Mo 3d5/2 at 227.9 eV from the Fermi level in molybdenum (as given by the X-Ray Data Booklet).", "known_errors": "Our lab check was on faces of metals, clean and with atoms or small molecules. r²SCAN missed 19 measured shifts of the substrate's own top atoms by 0.07 eV on average, or 20% of their mean size (RPBE by 0.06 eV and PBEsol by 0.06 eV), and by 0.1 at most, and had the right sign in 15 of the 15 of 0.2 eV or more. It missed 34 binding energies by 0.20 eV on average, or 0.05% (RPBE by 0.26 eV and PBEsol by 0.27 eV), and by 0.7 at most. In a change of those from one species or surface to another it missed by 0.29 eV, or 23% of the changes' mean size. That met our own marks. On the molecules by which we chose the PAW files, r²SCAN's shifts differed on average from those of all-electron PySCF, whose whole core relaxes, by 0.03 eV for O (2%; 8 molecules; 0.05 eV in the final-state part alone), 0.05 eV for C (1%; 10 molecules; 0.03 eV in the final-state part alone) and 0.17 eV for Mo (3%; 4 molecules; 0.04 eV in the final-state part alone). In tests on Al, Cu or Ru, a line moved by 0.02 eV on average and 0.07 at most with the holes twice as far apart, at the same coverage (6 holes, in PBEsol); by 0.01 eV on average and 0.02 at most with a finer k-mesh (6 holes, in PBEsol); by 0.04 eV on average and 0.14 at most with a cutoff of 600 eV and exact projectors (6 holes, in r²SCAN). At the top of a tall species the holes' distance moved one by 0.11 eV. No thicker slab of a metal was tested. No shift of a surface species from a free molecule was checked against measurements, and such a one also has the error of the face's vacuum level. The lines are for this coverage, and include the field of the species in the other cells. In three PBEsol tests outside metals, a quarter of the coverage moved a line by 0.14 to 0.37 eV, or 14 to 27% of the species' change to the vacuum level. A line also depends on its structure: bonds 0.02 Å shorter moved one molecule's Hf 4f by 0.22 eV.", "substrate": {"about": "Its own lines are of a hole in a supercell of 64 atoms of the bulk crystal, at the slab's calculated lattice. The scales' crystals have lattices of their own, so even a pure metal's line can differ a little from the one that sets its scale.", "binding_energy_eV": {"Mo 3d5/2": {"r²SCAN": 227.9, "RPBE": 227.9, "PBEsol": 227.9}}, "clean_face's_work_function_eV": {"r²SCAN": 4.63, "RPBE": 4.45, "PBEsol": 4.74}, "work_function_with_the_species_in_r²SCAN_eV": 4.29}, "lines": [{"line": "O 1s", "atom": "O1", "which_is": "O in MeCHO, bonded to C, and to 2 Mo of the surface", "atoms_like_it_with_itself": 1, "bond_lengths_ang": {"C": [1.43], "surface Mo": [2.08, 2.19]}, "height_over_the_clean_face's_outermost_heavy_atom_ang": 1.7, "binding_energy_eV": {"r²SCAN": 531.2, "RPBE": 531.25, "PBEsol": 531.43}, "shifts": [{"from": "free MeCHO's O bonded to C", "eV": {"r²SCAN": -2.62, "RPBE": -2.73, "PBEsol": -2.39}, "initial-state_part_in_r²SCAN_eV": 1.54, "final-state_part_in_r²SCAN_eV": -4.16}], "in_r²SCAN": {"bader_charge_without_and_with_the_hole_e": [-1.12, -0.74], "species'_gain_of_bader_electrons_with_the_hole": 0.63, "correction_for_the_hole's_images_already_included_eV": 0.0}}, {"line": "C 1s", "atom": "C2", "which_is": "C in MeCHO, bonded to H, O and C, and to 2 Mo of the surface", "atoms_like_it_with_itself": 1, "bond_lengths_ang": {"H": [1.16], "O": [1.43], "C": [1.52], "surface Mo": [2.32, 2.47]}, "height_over_the_clean_face's_outermost_heavy_atom_ang": 1.8, "binding_energy_eV": {"r²SCAN": 285.46, "RPBE": 285.49, "PBEsol": 285.63}, "shifts": [{"from": "free MeCHO's C bonded to H, O and C", "eV": {"r²SCAN": -3.97, "RPBE": -3.93, "PBEsol": -3.65}, "initial-state_part_in_r²SCAN_eV": 0.4, "final-state_part_in_r²SCAN_eV": -4.37}], "in_r²SCAN": {"bader_charge_without_and_with_the_hole_e": [0.06, -0.68], "species'_gain_of_bader_electrons_with_the_hole": 0.71, "correction_for_the_hole's_images_already_included_eV": 0.0}}, {"line": "C 1s", "atom": "C3", "which_is": "C in MeCHO, bonded to 3 H and C", "atoms_like_it_with_itself": 1, "bond_lengths_ang": {"H": [1.09, 1.09, 1.1], "C": [1.52]}, "height_over_the_clean_face's_outermost_heavy_atom_ang": 3.0, "binding_energy_eV": {"r²SCAN": 284.69, "RPBE": 284.73, "PBEsol": 284.68}, "shifts": [{"from": "free MeCHO's C bonded to 3 H and C", "eV": {"r²SCAN": -2.15, "RPBE": -2.24, "PBEsol": -2.06}, "initial-state_part_in_r²SCAN_eV": 0.44, "final-state_part_in_r²SCAN_eV": -2.59}], "in_r²SCAN": {"bader_charge_without_and_with_the_hole_e": [0.05, -1.11], "species'_gain_of_bader_electrons_with_the_hole": 0.47, "correction_for_the_hole's_images_already_included_eV": -0.06}}, {"line": "Mo 3d5/2", "atom": "Mo4", "which_is": "surface Mo bonded to H and 10 Mo, and to C of the species", "atoms_like_it_with_itself": 1, "bond_lengths_ang": {"H": [1.98], "Mo": "2.64 to 3.25", "species C": [2.32]}, "height_over_the_clean_face's_outermost_heavy_atom_ang": 0.0, "binding_energy_eV": {"r²SCAN": 227.74, "RPBE": 227.72, "PBEsol": 227.72}, "shifts": [{"from": "the substrate's own line", "eV": {"r²SCAN": -0.16, "RPBE": -0.18, "PBEsol": -0.18}, "initial-state_part_in_r²SCAN_eV": -0.03, "final-state_part_in_r²SCAN_eV": -0.13}], "in_r²SCAN": {"bader_charge_without_and_with_the_hole_e": [0.12, -0.31], "correction_for_the_hole's_images_already_included_eV": 0.0}}, {"line": "Mo 3d5/2", "atom": "Mo5", "which_is": "surface Mo bonded to 10 Mo, and to O of the species", "atoms_like_it_with_itself": 2, "bond_lengths_ang": {"Mo": "2.66 to 3.18", "species O": [2.19]}, "height_over_the_clean_face's_outermost_heavy_atom_ang": 0.1, "binding_energy_eV": {"r²SCAN": 227.86, "RPBE": 227.84, "PBEsol": 227.85}, "shifts": [{"from": "the substrate's own line", "eV": {"r²SCAN": -0.04, "RPBE": -0.06, "PBEsol": -0.05}, "initial-state_part_in_r²SCAN_eV": 0.11, "final-state_part_in_r²SCAN_eV": -0.15}], "in_r²SCAN": {"bader_charge_without_and_with_the_hole_e": [0.23, -0.2], "range_of_the_like_atoms'_initial-state_shifts_from_this_one_eV": [0.0, 0.14], "correction_for_the_hole's_images_already_included_eV": 0.0}}, {"line": "Mo 3d5/2", "atom": "Mo6", "which_is": "surface Mo bonded to 10 Mo, and to C of the species", "atoms_like_it_with_itself": 1, "bond_lengths_ang": {"Mo": "2.66 to 3.17", "species C": [2.47]}, "height_over_the_clean_face's_outermost_heavy_atom_ang": 0.1, "binding_energy_eV": {"r²SCAN": 227.78, "RPBE": 227.76, "PBEsol": 227.77}, "shifts": [{"from": "the substrate's own line", "eV": {"r²SCAN": -0.12, "RPBE": -0.14, "PBEsol": -0.13}, "initial-state_part_in_r²SCAN_eV": -0.01, "final-state_part_in_r²SCAN_eV": -0.11}], "in_r²SCAN": {"bader_charge_without_and_with_the_hole_e": [0.16, -0.27], "correction_for_the_hole's_images_already_included_eV": 0.0}}], "agreement_of_the_functionals": {"shifts_whose_sign_they_agree_on": 5, "shifts_whose_sign_they_disagree_on": 0, "other_shifts_within_0.1_eV_of_zero_in_one_or_more": 1, "their_mean_span": "0.15 eV, or 10% of the shifts' mean size"}, "clean_face's_top_atoms'_binding_energies_in_r²SCAN_eV": ["Mo bonded to 10 Mo, 0.0 Å deep: 227.71", "Mo bonded to 14 Mo, 2.1 Å deep: 228.03"], "structure": {"about": "In Å, with z along the outward normal. The atoms with lines are numbered, and the rest of the species and the slab's nearest atoms follow.", "cell_ang": [[10.891, 0.0, 0.0], [-3.63, 10.268, 0.0], [0.0, 0.0, 21.0]], "atoms": ["O1 0.00 0.00 0.00", "C2 0.51 -1.33 0.11", "C3 1.32 -1.51 1.39", "Mo4 -0.61 -2.31 -1.67", "Mo5 -1.49 0.37 -1.57", "Mo6 2.09 -2.19 -1.59", "H 0.68 -1.32 2.26", "H 2.15 -0.81 1.41", "H 1.71 -2.53 1.45", "H -0.41 -2.01 0.28", "Mo 1.27 0.34 -1.61", "Mo -1.52 -3.54 -3.82", "Mo -2.37 2.88 -1.66", "Mo 0.34 -4.82 -1.67", "Mo 0.32 -0.94 -3.79", "Mo -0.58 1.61 -3.78", "Mo 3.04 -0.95 -3.79", "Mo -4.19 0.32 -1.66", "Mo 1.23 -3.51 -3.80", "Mo -3.32 -2.23 -1.66", "Mo -2.40 -0.95 -3.78", "Mo 3.01 -4.77 -1.67", "Mo 4.84 -2.22 -1.67", "Mo -2.42 -4.81 -1.67", "Mo -3.30 1.60 -3.79", "Mo 3.94 0.33 -1.66", "Mo 0.32 2.95 -1.69", "Mo 3.94 -3.51 -3.79"]}, "run_times": ["the ground state of a slab in VASP, in PBEsol and then RPBE and then r²SCAN (71 atoms): 2,112 s on 16 vCPUs (Intel Xeon).", "a core hole of a slab in VASP, in PBEsol and then RPBE and then r²SCAN, 6 runs (71 atoms): 2,015 to 2,954 s each on 16 vCPUs (AMD EPYC, Intel Xeon)."]}